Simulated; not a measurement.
{"formula": "PdSiSe3", "space_group": "C2/m", "property": "surface energy and band edges", "of": {"face": "(0 0 1)", "termination": "Se, with Si at 1.43 Å beneath it as cut"}, "method": {"name": "r²SCAN+rVV10 on a slab, with HSE06 for the band edges that are marked so", "program": "dft", "known_error": "In our tests on ten faces, ionisation energies were on average 0.4 eV off in HSE06 and 0.8 in r²SCAN, and up to 1.1 and 1.7 too low (MgO), and seven faces' affinities 0.3 and 0.4 eV off on average, and up to 0.9 and 1.2; the surface energy is untested."}, "notes": ["Layers, chains or molecules can stay where the learned potential left them, with forces under the limit, so the outer atoms' moves are unsure.", "The cut breaks no bond between nearest neighbours.", "The slab is bare and stoichiometric. A learned potential (PET-OMat) chose its cut and starting positions, from which r²SCAN+rVV10 relaxed it, with its middle held. A reconstruction may have been missed.", "The remaining notes are on the crystal's structure and ground state.", "The gap in r²SCAN+rVV10 is typically 20 to 30% too narrow, by our tests."], "values": {"surface_energy_J_per_m2": 0.16, "ionisation_energy_eV": 5.78, "electron_affinity_eV": 4.65, "ionisation_energy_hse06_eV": 6.2, "electron_affinity_hse06_eV": 4.36, "gap_at_face_eV": 1.13, "tensile_surface_stress_averaged_over_directions_N_per_m": 0.1, "outer_atoms_move_out_from_slab_middle_A": {"Se": -0.02}}, "structure": {"cell": {"a": 14.609, "b": 3.579, "c": 9.484, "beta": 105.62}, "sites": [["Pd", "4i", 0.1099, 0, 0.4716], ["Si", "4i", 0.4145, 0, 0.1965], ["Se", "4i", 0.1286, 0, 0.9604], ["Se", "4i", 0.3211, 0, 0.3549], ["Se", "4i", 0.4241, 0, 0.7116]], "relaxed_in": "r²SCAN+rVV10", "starting_structure": "a calculated one, made by putting other elements into a structure from the Materials Project or the Crystallography Open Database and relaxing it with the learned potential PET-OMat", "slab": {"atoms": 30, "thickness_A": 27.4, "surface_cell": {"a": 3.58, "b": 7.52, "gamma": 103.8}}}, "ground_state": {"method": "r²SCAN+rVV10", "program": "dft", "energy_above_hull_meV_per_atom": 0, "magnetic_order": "none"}, "run_times": {"this_property": ["The learned potential PET-OMat, first guess at the structure, which DFT may not use (10 atoms): 14 s on 4 vCPUs (AMD EPYC).", "The learned potential PET-OMat, screening and relaxations of candidate slabs, 3 runs (at most 128 atoms): from 34 s (1 face) to 5.3 min (15 faces) on 16 vCPUs (AMD EPYC), summing to 6.5 min.", "r²SCAN+rVV10 relaxation in a fixed cell, 3 runs (20 atoms, cell with vacuum): from 26 s (10 k-points, 5 steps) to 1.8 min (15 k-points, 7 steps) on 4 vCPUs (Intel Xeon), summing to 3.0 min.", "r²SCAN+rVV10 relaxation in a fixed cell, 3 runs (30 atoms, cell with vacuum): from 17 s (10 k-points, 2 steps) to 43 s (15 k-points, 6 steps) on 16 vCPUs (Intel Xeon), summing to 97 s.", "r²SCAN+rVV10 single point, 9 runs: from 6 s (10 atoms, 54 k-points) to 46 s (20 atoms, 12 k-points, cell with vacuum) on 4 vCPUs, summing to 3.4 min.", "r²SCAN+rVV10 single point, 3 runs (30 atoms, cell with vacuum): from 21 s (12 k-points) to 27 s (18 k-points) on 16 vCPUs (Intel Xeon), summing to 72 s.", "r²SCAN+rVV10 single point with band energies, 3 runs (30 atoms, cell with vacuum): from 50 s (18 k-points, bands at 23 k-points) to 76 s (18 k-points, bands at 38 k-points) on 16 vCPUs (Intel Xeon), summing to 3.0 min.", "r²SCAN+rVV10 single point with band energies, 2 runs (10 atoms, bands at 1 k-point): 10 s (36 k-points) and 13 s (60 k-points) on 4 vCPUs (Intel Xeon).", "HSE06 single point with band energies (10 atoms, 60 k-points, bands at 5 k-points): 33 s on 16 vCPUs (AMD EPYC).", "HSE06 single point, 3 runs (20 atoms, 8 k-points, cell with vacuum): 56 to 62 s each on 16 vCPUs (Intel Xeon), summing to 3.0 min.", "Together these used 4.7 vCPU-hours.", "These runs were for 3 cuts of its faces together."]}}